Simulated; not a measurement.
{"molecule": "B2H6", "what": "The cross section and rate for the ionisation of diborane by electrons, with its polarisability, in the gas", "formula": "H6B2", "about": "Each species is calculated as one molecule in vacuum, in its lowest form found. Molecules are chosen to fill series, and some have never been made.", "series": ["The ions of the dimer of MH3, in the gas"], "method": {"structure": "The lowest form found of the neutral, a singlet, from starts that the learned potential OrbMol-v2 proposed. It was relaxed in ωB97X-D3(BJ), in PySCF.", "cross_section": "The binary-encounter-Bethe (BEB) model of Kim and Rudd (Phys. Rev. A 50, 3954), a formula with no fitted constant, on the binding and kinetic energies of Hartree–Fock orbitals from PySCF 2.15.1. Those are in def2-TZVP. The level with the largest share (100%) of the orbital that ωB97X-D3(BJ)'s ion lacks is moved to ωB97M-V's vertical ionisation energy, as is any that lies above that, and the others keep Hartree–Fock's energies, which are often too deep. The rates depend strongly on those levels, so they're rougher than the peak. It's the total over all the ions that a collision gives, but leaves out excitation followed by autoionisation. Orbitals of like energies are listed together.", "on_G₀W₀'s_levels": "The same sum, on ωB97X-D3(BJ)'s orbitals in that basis, with their binding energies from PySCF's G₀W₀ (density-fitted, by analytic continuation), and with no level moved. Each estimates a band of the photoelectron spectrum, without spin–orbit coupling, though beyond about 20 eV a real band often breaks up into satellites. Levels that DFT puts deeper than 40 eV only keep DFT's energies, and are marked so. A level's make-up is Löwdin's, in the free atoms' orbitals.", "dipole_and_polarisability": "ωB97M-V without its VV10 term, in PySCF, with all electrons in x2c-TZVPPall and diffuse functions. The polarisability is the electronic part alone, from the dipole in small static fields."}, "checks_against_measurements": ["On 13 measured peak cross sections of main-group molecules (etchants, CO2 and halides of Si, Ga, Ge and Sn), BEB on Hartree–Fock's levels is off by a mean of 1.54 Å² (20.6%), and it misses the limits that were set beforehand (20% in values, 50% in their differences, and 85% of those with the right sign). Its mean signed error is -9.8%, and its largest is 3.71 Å². Its differences between related molecules are 38% off, and 10 of the 11 that are clearly not zero have the right sign. On those 13, BEB on G₀W₀'s levels is off by 22.7%, and misses the limits too. On 7 more (alcohols, oxides of nitrogen and C2H2), which are too few to judge, the two are off by 12.5% and 20.6%, or 16.1% and 19.5% with a rough value for SiMe4.", "The rates, and the cross sections away from the peak, aren't checked.", "On 240 measured photoelectron bands up to 20 eV, of 50 small closed-shell molecules with no metal (matched in order), G₀W₀ is off by a mean of 0.24 eV (1.6%) and at most 1.0 eV, which passes the limit of 3% that was set beforehand. On 58 measured first bands of closed shells, many with heavy atoms, G₀W₀ is off by a mean of 0.15 eV (1.3%) and at most 0.5 eV, which passes the limit of 3% that was set beforehand. Radicals' aren't checked.", "On 16 measured polarisabilities (of hydrides, halides, three metallocenes and OsO4), ωB97M-V is off by a mean of 0.31 Å³ (3.6%), which passes the limit of 6% that was set beforehand, as do its trends. It had no case like this one, so this counts as unchecked."], "vertical_ionisation_energy_eV": {"ωB97M-V": 12.01, "PBE0-D3(BJ)": 11.72, "r²SCAN-D4": 11.5, "B2GP-PLYP-D3(BJ)": 12.03, "CCSD(T)": 12.24}, "Hartree–Fock_orbitals_[binding_eV,kinetic_eV,electrons]": [[12.8, 21.0, 2, "moved to the ionisation energy"], [14.1, 21.3, 2], [14.7, 18.2, 2], [15.2, 18.6, 2], [17.3, 23.3, 2], [24.1, 22.8, 2], [207.2, 296.6, 4]], "BEB_cross_section_Å²": {"15 eV": 0.4, "20 eV": 1.89, "30 eV": 4.06, "50 eV": 5.66, "70 eV": 5.91, "100 eV": 5.64, "200 eV": 4.32, "500 eV": 2.47, "1000 eV": 1.48}, "its_peak": {"eV": 69, "Å²": 5.91}, "BEB_rate_coefficient_for_Maxwellian_electrons_m³_per_s": {"kT = 2 eV": {"value": 6.2e-17, "with_the_methods'_highest_and_lowest_ionisation_energies": [5.7e-17, 7.7e-17]}, "kT = 3 eV": {"value": 7.4e-16, "with_the_methods'_highest_and_lowest_ionisation_energies": [7e-16, 8.4e-16]}, "kT = 5 eV": {"value": 6.3e-15, "with_the_methods'_highest_and_lowest_ionisation_energies": [6.1e-15, 6.8e-15]}, "kT = 10 eV": {"value": 3.8e-14, "with_the_methods'_highest_and_lowest_ionisation_energies": [3.8e-14, 4e-14]}}, "on_G₀W₀'s_levels": {"G₀W₀_levels_[binding_eV,kinetic_eV,electrons,make-up]": [[12.4, 21.4, 2, "54% H 1s, 42% B 2p"], [13.6, 21.6, 2, "52% H 1s, 36% B 2p"], [14.1, 18.4, 2, "51% B 2p, 41% H 1s"], [14.9, 19.0, 2, "54% H 1s, 39% B 2p"], [16.3, 24.2, 2, "46% H 1s, 33% B 2s"], [22.0, 23.6, 2, "42% B 2s, 40% H 1s"], [186.8, 296.2, 4, "99% B 1s", "DFT's"]], "BEB_cross_section_Å²": {"15 eV": 0.425, "20 eV": 2.03, "30 eV": 4.31, "50 eV": 5.94, "70 eV": 6.17, "100 eV": 5.87, "200 eV": 4.49, "500 eV": 2.55, "1000 eV": 1.53}, "its_peak": {"eV": 68, "Å²": 6.17}, "BEB_rate_coefficient_for_Maxwellian_electrons_m³_per_s": {"kT = 2 eV": 6.2e-17, "kT = 3 eV": 7.7e-16, "kT = 5 eV": 6.6e-15, "kT = 10 eV": 4e-14}, "agreement": "Its first level, at 12.39 eV, is 3% above ωB97M-V's vertical ionisation energy. Its peak is 4% above that on Hartree–Fock's levels, and its rate at kT = 3 eV is 4% above theirs."}, "in_ωB97M-V": {"dipole_moment_D": 0.0, "mean_polarisability_Å³": 5.02}, "atoms_in_ωB97X-D3(BJ)_Å": "B 0.000 0.000 0.000; H 0.105 -1.184 -0.081; H -0.585 0.299 1.142; H -0.494 0.649 -0.868; B 0.591 0.812 1.441; H 0.486 1.996 1.522; H 1.176 0.513 0.299; H 1.085 0.163 2.308", "run_times": ["ωB97X-D3(BJ) relaxations of a neutral species, with its vibrations, and its single points in four functionals and with spin–orbit coupling, and its ions at that structure, its Hartree–Fock orbitals and its dipole in small fields, in PySCF (8 atoms): 77 s on 4 vCPUs (AMD EPYC).", "ωB97X-D3(BJ) single points of a neutral and its cation, with the neutral's Hartree–Fock orbitals and G0W0 levels, in PySCF (8 atoms): 12 s on 4 vCPUs (AMD EPYC)."]}